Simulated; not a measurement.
{"formula": "Sc4SeS5", "space_group": "C2/m", "property": "point defect", "of": {"defect": "interstitial H"}, "method": {"name": "r²SCAN supercell at one k-point, searched from several starting structures in PBEsol, corrected for its size, and set against HSE06's band edges", "program": "VASP 6.6.1, with our DFT code for the band edges and the permittivity, and pydefect 0.10.1 for the correction", "known_error": "Hydrogen's levels were 0.07 eV from measured ones on average in eight semiconductors; formation energies were 0.5 eV off for Schottky and Frenkel pairs, nearly all in halides, and a like calculation of neutral oxygen vacancies was 0.8 eV off."}, "notes": ["Charges from +1 to −1 were calculated, in a supercell of 50 atoms whose images lie 9.8 Å apart. There, at one mean-value k-point, away from Γ, VASP relaxed 14 defect structures with PBEsol, and then, with r²SCAN, the best at each charge that the defect held. A relaxation stops, often at its first step in the second functional, once it is predicted to gain under 4 meV more in the first or 8 meV in the second, and that gain is counted. One that runs out of steps may have up to 50 meV left. The size correction (after Kumagai and Oba) uses a static permittivity of 14 to 21 by axis, from our DFT code's perturbation theory with r²SCAN. That functional gives this crystal a direct gap of only 0.44 eV, so the permittivity is a rough one, from a coarse k-mesh that avoids the points of high symmetry.", "Only its likeliest places were calculated, so a lower one may have been missed. Only the nearest neighbours are listed, so longer bonds may be left out."], "caution": "Some of these results are doubtful; see the notes after them.", "values": {"host_band_gap_eV": 0.99, "stable_charges": [1, 0], "transition_levels": [{"charges": "+1/0", "above_valence_band_eV": 0.97, "below_conduction_band_eV": 0.02, "kind": "shallow donor"}], "formation_energy_with_fermi_level_at_valence_band_top_eV": {"+1": -0.48, "0": 0.5}, "formation_energy_with_fermi_level_in_mid_gap_eV": 0.02, "growth_for_these_energies": {"favours_the_defect": "most", "chemical_potentials_from_elements_at_0_K_eV": {"H": -0.71}, "in_equilibrium_with": ["H₂ gas at 1000 K and 1 bar"]}}, "structure": {"cell": {"a": 16.132, "b": 3.732, "c": 7.65, "beta": 105.49}, "sites": [["Sc", "4i", 0.1809, 0, 0.1175], ["Sc", "4i", 0.495, 0, 0.7297], ["Se", "2a", 0, 0, 0], ["S", "2c", 0, 0, 0.5], ["S", "4i", 0.3386, 0, 0.1343], ["S", "4i", 0.3379, 0, 0.674]], "relaxed_in": "r²SCAN", "starting_structure": "a calculated one from the Alexandria database"}, "ground_state": {"method": "r²SCAN", "program": "our DFT code", "energy_above_hull_meV_per_atom": 95, "magnetic_order": "none"}, "notes_on_the_results": {"notes": ["Aligned by the mean electrostatic potential, HSE06's valence-band top lies 0.28 eV below r²SCAN's, and its conduction-band bottom 0.27 eV above r²SCAN's, whose gap is 0.45 eV with the supercell's settings. Unless it is said below, a deep level stays put while those edges move, so its depth changes by that edge's shift.", "The level (+1/0) is shallow: no deeper state of its electron was found by a search that began in PBEsol, and a hydrogen-like model with a calculated band mass of 0.44 free-electron masses binds it by roughly 0.018 eV.", "At a charge of +1, it has 1 S at 1.35 Å.", "With the Fermi level at the valence-band top, the formation energy is 3.02 eV at a charge of −1. By these runs that charge is never stable, and in a larger cell the defect may not keep it.", "H₂ is taken as no richer than at 1000 K and 1 bar, and all else is at 0 K. Steam and hydrogen's other gaseous compounds are counted only as solids at 0 K, so in a crystal that hydrogen reduces easily the true formation energy is higher. With the Fermi level less than 0.48 eV above the valence-band top its energy is below zero, so it would form until it had pushed the Fermi level back.", "The remaining notes are on the crystal's structure and ground state.", "In r²SCAN, a gap as narrow as this crystal's is often half the real one, or less."]}, "run_times": {"this_property": ["Our DFT code, r²SCAN single point (10 atoms, 36 k-points): 7 s on 4 vCPUs (AMD EPYC).", "Our DFT code, HSE06 single point with band energies (10 atoms, 80 k-points, bands at 2 k-points): 2.3 min on 16 vCPUs (AMD EPYC).", "Our DFT code, r²SCAN single point with band energies (10 atoms, 96 k-points, bands at 4 k-points): 12 s on 4 vCPUs (AMD EPYC).", "Our DFT code, r²SCAN DFPT permittivity and Born charges with their ground state (10 atoms, 36 k-points): 82 s on 16 vCPUs (AMD EPYC).", "Our DFT code, r²SCAN DFPT Γ-point phonons with their ground state (10 atoms, 36 k-points): 5.0 min on 16 vCPUs (AMD EPYC).", "pydefect, finite-size charge corrections, 15 runs: 2 to 3 s each on 4 vCPUs, summing to 40 s.", "Its runs, timed or not, include those on the perfect crystal, and any on an element, but not those behind its hull of competing phases."]}}